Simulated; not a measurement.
{"material": "amorphous La₃₇Hf₃₄Al₂₉ oxide", "nominal_atomic_percent": {"Al": 10.86, "Hf": 12.73, "La": 13.86, "O": 62.55}, "how_its_cells_were_made": "The learned potential PET-MAD-S 1.6 cooled 6 melts of about 102 atoms (starting temperature 4200 to 4500 K) at 92 to 99 K/ps, with its pressure corrected to DFT's, to 45% of their starting temperature, and then to 300 K in a few ps. VASP, in r²SCAN+rVV10 without spin, then relaxed each glass's atoms and volume at 0 K. Springs kept the hot anions from pairing. So fast a quench leaves more disorder than a real glass has, and the composition may really crystallise or unmix.", "cells": 6, "density": {"method": "The volume that VASP's r²SCAN+rVV10 gave after the learned potential's quench.", "known_error": "It was 4% from the measured density (root mean square) in 45 oxide glasses and dense films.", "g_per_cm3": 6.53}, "thermal_conductivity": {"method": "Calculated by the harmonic theory of Allen and Feldman, in r²SCAN+rVV10 without spin, by our plane-wave PAW DFT code. That relaxed each cell's atoms again at its volume, to 0.003 eV/Å, and found its force constants by perturbation theory, at 500 eV and Γ. They were interpolated to 4×4×4 wavevectors, with the long-ranged forces of the Born charges. A mode's diffusivity sums its couplings to the others by the heat flux, and we gave that sum's delta function a Gaussian's standard deviation of 1 to 1.1 meV, which is four spacings of the lower half of the modes. The modes have Bose–Einstein statistics, and the structure is frozen at every temperature. Anharmonicity, the long free paths of sound waves, any electrons' heat and a film's interfaces are left out.", "known_error": "It usually reads low, and it failed its check on films. For about 55 bulk oxide glasses at room temperature, it gave a median 0.8 of the measured value, and 0.65 to 1.1 for eight in ten. About a quarter of those were measured as diffusivities, which we multiplied by our own heat capacities. For 19 oxide and nitride films the median was 0.8 too, but that range was 0.5 to 1.6, and it predicted the changes between one laboratory's films no better than assuming none. In–Zn and In–Ga–Zn oxides read 0.45 to 0.75, and no oxide of Hf or Zr could be checked. Other temperatures are nearly unchecked, and the cold values can be much lower still, as Si₃N₄'s was at 100 K.", "numerical_tests": "In tests on three to fourteen oxide cells each, other k-points, a higher cutoff or HSE06 moved the value at 300 K by under 2%. Twice the atoms moved Al₂O₃'s by 2%, and SiO₂'s by −1 ± 8%. VASP's force constants, with our own sum, agreed within 3% in two cells.", "at_300_k_w_per_m_k": 0.743, "its_standard_error_over_the_cells": 0.02, "by_cell_at_300_k_w_per_m_k": {"1": 0.799, "2": 0.752, "3": 0.736, "4": 0.75, "5": 0.749, "6": 0.672}, "thermal_diffusivity_at_300_k_mm2_per_s": 0.33, "by_temperature_w_per_m_k": {"100 K": 0.376, "150 K": 0.515, "200 K": 0.618, "250 K": 0.691, "300 K": 0.743, "400 K": 0.808, "500 K": 0.844, "600 K": 0.866}}, "minimum_thermal_conductivity": {"method": "Cahill and Pohl's formula, for comparison, with the speeds of sound from Voigt's averages of VASP's r²SCAN+rVV10 elastic constants. For those a learned potential proposed how the ions follow a strain.", "known_error": "For about 75 oxides and nitrides, the value at 300 K was a median 1.0 times the measured one, and 0.7 to 1.6 for eight in ten. Such cells' Young's moduli average about a fifth under the measured ones, so the speeds are probably a tenth low.", "longitudinal_and_transverse_speeds_km_per_s": [4.81, 2.48], "at_300_k_w_per_m_k": 0.85, "at_high_temperature_w_per_m_k": 0.94}, "thermodynamics": {"method": "Our harmonic sums over the same r²SCAN+rVV10 modes of our DFT code, at constant volume.", "known_error": "They weren't checked against measurements. They leave out anharmonicity, expansion, the glass transition and the configurational entropy.", "heat_capacity_j_per_g_k": {"100 K": 0.151, "150 K": 0.221, "200 K": 0.275, "250 K": 0.316, "300 K": 0.345, "400 K": 0.383, "500 K": 0.405, "600 K": 0.419}, "vibrational_entropy_at_300_k_j_per_k_and_mole_of_atoms": 20.9, "zero_point_energy_mev_per_atom": 67.1}, "vibrations": {"method": "Our sums over the same harmonic r²SCAN+rVV10 modes and Allen–Feldman diffusivities of our DFT code, with the cells pooled. A participation ratio is 1 where all atoms share a mode's energy equally.", "known_error": "They weren't checked against measurements. In four cells of various glasses, VASP's wavenumbers agreed within about 5 cm⁻¹ (root mean square). So small a cell describes the lowest band poorly, and overstates a localised mode's participation ratio.", "columns": ["per cent of the modes", "their mean diffusivity in mm²/s", "per cent of the conductivity at 300 K", "their mean participation ratio at Γ", "per cent of the infrared intensity at Γ, by the Born charges of every cell"], "by_wavenumber_per_cm": {"0 to 50": [2.2, 0.736, 6.5, 0.18, 0.2], "50 to 100": [9.1, 0.452, 16.3, 0.22, 1.4], "100 to 150": [10.0, 0.368, 14.3, 0.27, 2.9], "150 to 200": [9.1, 0.306, 10.5, 0.36, 5.4], "200 to 250": [8.1, 0.268, 7.9, 0.39, 7.4], "250 to 300": [7.6, 0.284, 7.5, 0.38, 10.5], "300 to 350": [7.6, 0.308, 7.6, 0.36, 12.1], "350 to 400": [7.1, 0.325, 7.0, 0.36, 10.0], "400 to 450": [6.5, 0.319, 5.9, 0.34, 7.6], "450 to 500": [6.0, 0.304, 4.8, 0.32, 7.9], "500 to 550": [5.0, 0.284, 3.5, 0.28, 5.8], "550 to 600": [4.2, 0.291, 2.7, 0.27, 5.4], "600 to 650": [3.9, 0.244, 1.9, 0.25, 6.0], "650 to 700": [3.2, 0.232, 1.3, 0.21, 3.8], "700 to 750": [3.5, 0.176, 1.0, 0.17, 4.3], "750 to 800": [2.9, 0.19, 0.8, 0.15, 3.9], "800 to 850": [2.1, 0.14, 0.4, 0.11, 2.6], "850 to 900": [1.5, 0.093, 0.2, 0.07, 2.0], "900 to 950": [0.4, 0.088, 0.0, 0.04, 0.8], "950 to 1000": [0.1, 0.012, 0.0, 0.02, 0.1]}}, "dielectric_response": {"method": "Perturbation theory in r²SCAN+rVV10 by our DFT code, on a shifted 2×2×2 mesh, with the ions' part from the harmonic modes at Γ. One soft mode can dominate that part in a cell, so these are medians over every cell.", "known_error": "These weren't themselves checked against measurements. In 356 oxide cells both constants were a median 2% above those of a method in VASP, whose static constant erred by about 25% against measured oxides. That one was 1.6 to 1.8 times too high for five of nine films with much La or Zr, and only 0.4 to 0.6 of the four highest measured constants, those of Nb₂O₅, SrTa₂O₆, LaLuO₃ and a bismuth borate.", "electronic_dielectric_constant": 3.88, "static_dielectric_constant": 18.9, "mean_born_charges_e": {"Al": 2.8, "Hf": 4.73, "La": 4.11, "O": -2.36}}, "run_times": ["r²SCAN+rVV10 relaxation, perturbation theory with a field and Allen–Feldman sums in our DFT code, 6 runs (99 to 104 atoms): 623 to 859 s each on 16 vCPUs (AMD EPYC)."]}